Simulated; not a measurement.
{"formula": "RhGeTe3", "space_group": "R-3", "property": "point defect", "of": {"defect": "Se on Te's site"}, "method": {"name": "HSE06 supercell at one k-point, with the atoms held where r²SCAN+rVV10 left them after a search in PBEsol, and corrected for its size", "program": "VASP 6.6.1, with our DFT code for the band gap and the permittivities, and pydefect 0.10.1 for the correction"}, "notes": ["Charges from +2 to −2 were calculated, in a supercell of 50 atoms whose images lie 10.3 Å apart. There, at one mean-value k-point, away from Γ, VASP relaxed 16 defect structures with PBEsol, and then, with r²SCAN+rVV10, the best at each charge that the defect held. A relaxation stops, often at its first step in the second functional, once it is predicted to gain under 4 meV more in the first or 8 meV in the second, and that gain is counted. One that runs out of steps may have up to 50 meV left. The size correction (after Kumagai and Oba) uses a static permittivity of 12 to 21 by axis.", "An electron that might trap itself beside it wasn't sought. Only the nearest neighbours are listed, so longer bonds may be left out.", "The remaining notes are on the crystal's structure and ground state.", "With spin–orbit coupling a gap in r²SCAN+rVV10 is usually too narrow, so it needn't be nearer the real one than the gap without."], "caution": "The crystal's structure or ground state is in some doubt; see the notes after the results.", "values": {"host_band_gap_eV": 0.6, "stable_charges": [0], "transition_levels": []}, "structure": {"cell": {"a": 6.815, "c": 19.986}, "sites": [["Rh", "6c", 0, 0, 0.1652], ["Ge", "6c", 0, 0, 0.4403], ["Te", "18f", 0.0042, 0.3801, 0.4192]], "relaxed_in": "r²SCAN+rVV10", "starting_structure": "a calculated one from the Alexandria database"}, "ground_state": {"method": "r²SCAN+rVV10", "program": "our DFT code", "energy_above_hull_meV_per_atom": 26, "magnetic_order": "none"}, "notes_on_the_results": {"notes": ["VASP then ran HSE06 on two of the defect's structures and on the perfect cell, with the atoms held. Those are the states that were stable in r²SCAN or might become so, and the hybrid hasn't tested any other charge. The valence-band top is the perfect cell's highest level, moved by r²SCAN's step from its k-point to the true top, and the gap of 0.6 eV is HSE06's by our DFT code. These values leave out spin–orbit coupling, which narrows the ground state's gap by 0.20 eV.", "The defect is neutral at every Fermi level, with no level found in the gap. No positive state was found to be stable in the gap. No negative state was found to be stable in the gap (though the crossing (0/−1) lies only 0.48 eV inside the conduction band).", "Counting from the valence-band top, the study from r²SCAN+rVV10's energies, in the same gap, has no level in the gap.", "At a charge of 0, it has 1 Ge at 2.43 Å and 2 Rh at 2.57 Å, where Te had 1 Ge at 2.61 Å and 2 Rh at 2.68 Å.", "The remaining notes are on the crystal's structure and ground state.", "In r²SCAN+rVV10, a gap as narrow as this crystal's is often half the real one, or less."], "on_the_method": {"known_error": "This sort of defect wasn't checked systematically, but donors' levels deeper than 0.1 eV were 0.3 eV from measured ones on average, and anion vacancies' 0.5 eV."}}, "run_times": {"this_property": ["Our DFT code, r²SCAN single point, 2 runs (10 atoms): 9 s (50 k-points) and 17 s (196 k-points) on 4 vCPUs (AMD EPYC).", "Our DFT code, r²SCAN single point with band energies (10 atoms, 98 k-points, bands at 91 k-points): 9 s on 16 vCPUs (AMD EPYC).", "Our DFT code, r²SCAN single point with band energies, 4 runs (10 atoms, 98 k-points): from 13 s (bands at 15 k-points) to 21 s (bands at 45 k-points) on 4 vCPUs (AMD EPYC), summing to 65 s.", "Our DFT code, HSE06 single point with band energies (10 atoms, 4×4×4 k-mesh, bands at 3 k-points): 2.5 min on 16 vCPUs (Intel Xeon).", "Our DFT code, HSE06 single point (10 atoms, 4×4×4 k-mesh): 84 s on 16 vCPUs (Intel Xeon).", "Our DFT code, r²SCAN single point with band energies (10 atoms, 81 k-points, bands at 4 k-points): 15 s on 4 vCPUs (Intel Xeon).", "Our DFT code, r²SCAN DFPT Γ-point phonons, permittivity and Born charges with their ground state (10 atoms, 196 k-points, further k-points of its own for the field's response): 5.4 min on 16 vCPUs (Intel Xeon).", "pydefect, finite-size charge corrections, 16 runs: 2 to 3 s each on 4 vCPUs (AMD EPYC), summing to 33 s.", "Its runs, timed or not, include those on the perfect crystal, and the semilocal search for the defect's structures."]}}